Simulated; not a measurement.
{"formula": "La2FeRh3As4", "space_group": "P-4m2", "property": "electric field gradients and quadrupole couplings", "method": {"name": "r²SCAN", "program": "dft", "known_error": "In our tests on 74 crystals, none a known magnet or with a U, 83 quadrupole couplings lay typically 10% from the measured ones, but small ones can be far off, and in four salts with nearly degenerate d orbitals Fe's Mössbauer splittings were mostly 1.6 to 3 times too large."}, "notes": ["The gradients are for atoms at rest. Vzz is the tensor's principal value of largest size. A coupling is the size of eQVzz/h, for the isotope's tabulated quadrupole moment Q (Stone, IAEA, INDC(NDS)-0833, 2021). A site's number counts its element's sites in the structure's order.", "The gradients are those of the magnetic state, whose order, uneven filling of the orbitals or slight distortion can give a site a gradient or an asymmetry that the structure's symmetry forbids. Where it makes a site's atoms differ, the largest is given. An NQR line leaves out the hyperfine field of that order, which would split it.", "The remaining notes are on the crystal's structure and ground state.", "r²SCAN puts the magnetic metals Cr, Fe and Co too low in energy beside many of their compounds, so one that has been made can seem unstable, most of all where that element is among its competing phases.", "r²SCAN can give a metal moments that are too large, or that the real one lacks, and can choose the wrong order."], "caution": "Some of these results are doubtful; see the notes after them.", "values": {"sites": {"La": {"Vzz_1e21_V_per_m2": 1.5, "asymmetry": 0.36, "isotope": "139La", "quadrupole_coupling_size_MHz": 7.46, "highest_NQR_line_MHz": 1.58}, "Fe": {"Vzz_1e21_V_per_m2": -2.62, "asymmetry": 0.0}, "Rh1": {"Vzz_1e21_V_per_m2": -1.76, "asymmetry": 0.0}, "Rh2": {"Vzz_1e21_V_per_m2": -3.35, "asymmetry": 0.26}, "As1": {"Vzz_1e21_V_per_m2": -9.26, "asymmetry": 0.0, "Vzz_axis": "along c", "isotope": "75As", "quadrupole_coupling_size_MHz": 69.6, "highest_NQR_line_MHz": 34.8}, "As2": {"Vzz_1e21_V_per_m2": -9.37, "asymmetry": 0.0, "Vzz_axis": "along c", "isotope": "75As", "quadrupole_coupling_size_MHz": 70.4, "highest_NQR_line_MHz": 35.2}, "As3": {"Vzz_1e21_V_per_m2": -0.51, "asymmetry": 0.09, "Vzz_axis": "at right angles to c", "isotope": "75As", "quadrupole_coupling_size_MHz": 3.84, "highest_NQR_line_MHz": 1.92}}}, "structure": {"cell": {"a": 4.354, "c": 9.838}, "sites": [["La", "2g", 0, 0.5, 0.2575], ["Fe", "1a", 0, 0, 0], ["Rh", "1b", 0.5, 0.5, 0], ["Rh", "2g", 0, 0.5, 0.6151], ["As", "1c", 0.5, 0.5, 0.5], ["As", "1d", 0, 0, 0.5], ["As", "2g", 0, 0.5, 0.8703]], "relaxed_in": "r²SCAN", "starting_structure": "a calculated one from the Alexandria database"}, "ground_state": {"method": "r²SCAN", "program": "dft", "energy_above_hull_meV_per_atom": 53, "magnetic_order": "antiferromagnetic"}, "notes_on_the_results": {"notes": ["By Löwdin's projections, As1's p orbital along the axis of Vzz holds 1.27 electrons, and the two across it 1.11 each on average; As2's p orbital along the axis of Vzz holds 1.27 electrons, and the two across it 1.11 each on average; As3's p orbital along the axis of Vzz holds 1.29 electrons, and the two across it 1.25 each on average. These counts move charge from anions to cations, so they compare only between sites with like neighbours, and to about 0.03 electron. In our tests an imbalance of under 0.2 electron followed the gradient poorly.", "At La, Fe, Rh1 and Rh2, a coarser mesh of k-points may change the gradient by up to a quarter, or by 0.04 × 10²¹ V/m² where it is small."]}, "run_times": {"this_property": ["r²SCAN single point with electric field gradients, 2 runs (20 atoms, spin-polarised): 1.8 min (256 k-points) and 2.8 min (512 k-points) on 16 vCPUs (AMD EPYC).", "r²SCAN single point (20 atoms, 256 k-points, spin-polarised): 2.1 min on 16 vCPUs (AMD EPYC).", "Together these used 1.8 vCPU-hours."]}}